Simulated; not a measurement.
{"formula": "BaInF5", "space_group": "Immm", "property": "band gap", "method": {"name": "HSE06, without phonons or spin–orbit coupling, but for the values that name the coupling", "program": "dft"}, "notes": ["Coordinates of k are in the reciprocal axes of the conventional cell."], "caution": "The crystal's structure or ground state is in some doubt; see the notes after the results.", "structure": {"cell": {"a": 4.28, "b": 7.23, "c": 9.12}, "sites": [["Ba", "2a", 0, 0, 0], ["In", "2c", 0.5, 0.5, 0], ["F", "2d", 0.5, 0, 0.5], ["F", "4h", 0, 0.2887, 0.5], ["F", "4i", 0, 0, 0.2775]], "relaxed_in": "r²SCAN", "starting_structure": "a calculated one from the Alexandria database"}, "values": {"band_gap_eV": 7.19, "gap_type": "indirect", "valence_top_at": "zone-boundary point k = (0.5, 0, 0.5)", "conduction_bottom_at": "Γ", "least_direct_gap_eV": 7.58, "least_direct_gap_at": "Γ", "band_gap_with_spin_orbit_eV": 7.18}, "ground_state": {"method": "r²SCAN", "program": "dft", "energy_above_hull_meV_per_atom": 81, "band_gap_eV": 5.94, "magnetic_order": "none"}, "notes_on_the_results": {"notes": ["The gap with spin–orbit coupling is HSE06's, less the 0.01 eV that the coupling takes from the gap in r²SCAN on this structure.", "The remaining notes are on the crystal's structure and ground state.", "Another structure of this formula, one from the Materials Project in space group P2_1/c, lies 60 meV per atom below the crystal."], "on_the_method": {"known_error": "In our tests on 19 halides to which it gave over 6 eV, HSE06 was 2 eV narrower than the measured gap on average."}}, "run_times": {"this_property": ["HSE06 single point with band energies (7 atoms, 45 k-points, bands at 6 k-points): 11 s on 16 vCPUs (AMD EPYC).", "r²SCAN+SOC single point with band energies (7 atoms, 72 k-points, with a search for the band edges over many further k-points): 10 s on 16 vCPUs (AMD EPYC).", "Together these used 5.6 vCPU-minutes.", "Of these, the runs added for a study of the band edges with spin–orbit coupling (methods run: r²SCAN+SOC) used 2.7 vCPU-minutes.", "A calculation may also rest on runs that weren't added for it."]}}